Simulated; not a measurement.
{"formula": "SrFe12O19", "space_group": "P6_3/mmc", "property": "relaxed structure and formation energy", "method": {"name": "r²SCAN+U (U = 2.5 eV on Fe)", "program": "dft", "known_error": "On oxides and halides with a U in our tests, it missed measured formation enthalpies by 0.03 eV per atom and volumes by 1% on average. Its competing phases and elements may have used any of our builds. Put on one zero, their energies agreed within 0.13 meV per atom in nine of ten, but about one magnetic run in fifty ended in another state."}, "notes": ["A learned potential took the relaxation's first steps, and DFT finished it. No distortion of lower symmetry was looked for, except any that an order of spins or orbitals brings, so the crystal may be unstable against one.", "The hull is built from a list of measured and predicted phases of these elements, in the same method. Most of those were relaxed by a learned potential and then loosely by DFT, which in a few left the potential's cell as it was.", "The energies of the metals with a U, and of O₂, F₂ and Cl₂, each have a shift that is fitted to measured formation enthalpies.", "A label such as Fe1 counts that element's sites, in the structure's order.", "The formation energy is relative to fcc Sr (ferromagnetic in r²SCAN, unlike the real metal; the moments lower that metal by about 8 meV per Sr atom), Fe's fitted energy and O₂'s fitted energy.", "Our list of phases has no other structure of this formula, so none was compared.", "In our tests on oxides, the gap in r²SCAN with a U missed measured ones by 0.5 eV on average, and was about as often too wide as too narrow.", "r²SCAN+U can choose the wrong magnetic order, or give one to a crystal that really has none."], "structure": {"cell": {"a": 5.901, "c": 23.041}, "sites": [["Sr", "2c", "1/3", "2/3", 0.25], ["Fe", "2a", 0, 0, 0], ["Fe", "2b", 0, 0, 0.25], ["Fe", "4f", "1/3", "2/3", 0.5272], ["Fe", "4f", "1/3", "2/3", 0.6909], ["Fe", "12k", 0.1688, 0.3376, 0.1092], ["O", "4e", 0, 0, 0.1521], ["O", "4f", "1/3", "2/3", 0.0553], ["O", "6h", 0.8181, 0.6362, 0.25], ["O", "12k", 0.1569, 0.3138, 0.5526], ["O", "12k", 0.4957, 0.9914, 0.1514]], "relaxed_in": "r²SCAN+U (U = 2.5 eV on Fe)", "before_relaxation": {"source": "a measured one from the Crystallography Open Database", "space_group": "P6_3/mmc", "cell": {"a": 5.886, "c": 23.054}, "sites": [["Sr", "2c", "1/3", "2/3", 0.25], ["Fe", "2a", 0, 0, 0], ["Fe", "2b", 0, 0, 0.25], ["Fe", "4f", "1/3", "2/3", 0.5258], ["Fe", "4f", "1/3", "2/3", 0.6902], ["Fe", "12k", 0.1674, 0.3348, 0.1091], ["O", "4e", 0, 0, 0.1527], ["O", "4f", "1/3", "2/3", 0.0602], ["O", "6h", 0.8185, 0.637, 0.25], ["O", "12k", 0.1596, 0.3192, 0.5553], ["O", "12k", 0.4871, 0.9742, 0.1533]]}}, "values": {"formation_energy_eV_per_atom": -1.802, "energy_above_hull_meV_per_atom": 1, "band_gap_eV": 1.78, "gap_is_direct": false, "least_direct_gap_eV": 2.15, "density_g_per_cm3": 5.07, "volume_Å3_per_atom": 10.86, "magnetic_order": "ferrimagnetic", "kind_of_order_is_decided_in_this_method": true, "net_moment_μB_per_formula_unit": 20.0, "dimensions_of_bonding": 3, "is_polar": false, "nearest_neighbours_Å": {"Fe–O": 1.86, "Sr–O": 2.81}, "neighbours": {"Sr": "12 O (6 at 2.81 and 6 at 2.95 Å) [SrO₁₂ anticuboctahedron]", "Fe1, Fe4 and Fe5": "6 O at 1.93 to 2.12 Å [FeO₆ octahedron, angles 81 to 100°]", "Fe2": "5 O (3 at 1.86 and 2 at 2.26 Å) [FeO₅ trigonal bipyramid]", "Fe3": "4 O at 1.90 Å [FeO₄ tetrahedron]", "O1": "4 Fe (3 at 1.99 and 1 at 2.26 Å)", "O2 and O4": "4 Fe at 1.90 to 2.12 Å", "O3": "3 Fe (1 at 1.86 and 2 at 2.06 Å) and 2 Sr at 2.95 Å", "O5": "3 Fe (2 at 1.93 and 1 at 1.97 Å) and 1 Sr at 2.81 Å"}, "shortest_distances_of_other_pairs_Å": {"Fe–Fe": 2.72, "Sr–Fe": 3.41}, "lowest_mixture_of_other_formulas": [{"formula": "Fe2O3", "space_group": "R-3c", "share_of_atoms": 0.859, "formation_energy_eV_per_atom": -1.703, "structure_is_from": "the Materials Project"}, {"formula": "Sr2Fe2O5", "space_group": "Ima2", "share_of_atoms": 0.141, "formation_energy_eV_per_atom": -2.415}], "energy_above_that_mixture_meV_per_atom": 1}, "measured": ["Measured at 293 K: a = 5.886 Å and c = 23.054 Å (Lepoittevin, Journal of Solid State Chemistry, 2016; COD 1561394). The relaxed volume is 0.5% larger. In the measured cell, the relaxed fractional coordinates put every atom within 0.12 Å of its measured place.", "The measured magnetic order is ferrimagnetic, by SQUID magnetometry, on a polycrystal (Hu et al., ACS Applied Materials & Interfaces, 2022).", "The measured Curie temperature is about 738 K, by differential scanning calorimetry, on a polycrystal (Hu et al., ACS Applied Materials & Interfaces, 2022).", "A real order can be non-collinear, or repeat over a longer distance than any of the few arrangements that are calculated.", "Measured: density 5.14 g/cm³ (magnetoplumbite, X-ray density).", "Measured: density 5.14 g/cm³ (magnetoplumbite, 298 K, theoretical (X-ray) density).", "Measured: saturation moment per atom 0.644 μB (M-type hexagonal ferrite (magnetoplumbite), 0 K).", "Measured: saturation moment per atom 0.631 μB (M-type hexagonal ferrite, per formula unit, at 0 K).", "Measured: saturation moment per atom 0.625 μB (0 K, derived from saturation polarization).", "Measured: smallest direct gap 1.7 eV.", "Measured: volume 10.81 Å³/atom (293 K, diffraction).", "Measured: volume 10.39 Å³/atom (diffraction)."], "notes_on_the_results": {"notes": ["Through its 12 O, Sr shares faces with 6 Fe, edges with 9 Fe, and corners with 6 Sr. Through its 4 to 6 O, each Fe shares faces with 0 to 3 Sr and 0 to 1 Fe, edges with 0 to 3 Sr and 0 to 6 Fe, and corners with 6 to 12 Fe (Fe–O–Fe 120 to 139°).", "The relaxed crystal is itself among the listed phases, one from the Materials Project, and the Materials Project or the COD lists a sample in its space group.", "Occupations of the d shells' natural orbitals, out of 1 for each spin, with U = 2.5 eV on Fe: Fe1, majority 1.00 × 3, 0.99 × 2 and minority 0.28 × 2, 0.09 × 3; Fe2, majority 1.00 × 2, 0.99 × 3 and minority 0.24 × 2, 0.19, 0.12 × 2; Fe3, majority 0.99 × 5 and minority 0.21 × 3, 0.13 × 2; Fe4, majority 0.99 × 3, 0.98 × 2 and minority 0.27 × 2, 0.10 × 3. Other sites are left out.", "The band gap runs from the top of the valence bands at Γ in the majority spin to the bottom of the conduction bands at Γ in the other. The least direct gap within one spin lies at Γ."]}, "run_times": {"relaxation_and_ground_state": ["The learned potential PET-OMat, first guess at the structure, which DFT may not use (64 atoms): 16 s on 4 vCPUs (Intel Xeon).", "r²SCAN+U single point, 32 runs (64 atoms): from 25 s to 3.5 min (both of those: 16 k-points, spin-polarised, light settings) on 4 vCPUs, summing to 39 min.", "r²SCAN+U single point, 51 runs (64 atoms, spin-polarised): from 10 s to 1.8 min (both of those: 16 k-points, light settings) on 16 vCPUs, summing to 23 min.", "r²SCAN+U single point, 8 runs (16 k-points, spin-polarised, light settings): from 4 s (64 atoms) to 4 s (128 atoms) on one H100 GPU, summing to 33 s.", "r²SCAN+U relaxation, 3 runs (64 atoms, 16 k-points, spin-polarised): from 69 s (5 steps) to 2.9 min (8 steps) on 4 vCPUs, summing to 6.9 min.", "r²SCAN+U single point (64 atoms, 16 k-points, spin-polarised): 4.8 min on 4 vCPUs (AMD EPYC 9R45).", "r²SCAN+U single point with band energies (64 atoms, 98 k-points, bands at 27 k-points, spin-polarised): 64 s on 16 vCPUs (AMD EPYC).", "r²SCAN+U single point with band energies (64 atoms, 98 k-points, bands at 3 k-points, spin-polarised): 3.9 min on 4 vCPUs (Intel Xeon Platinum 8488C).", "Together these used 9.9 vCPU-hours and 33 s of an H100."]}}